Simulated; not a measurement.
{"formula": "Ag2CuGaF6", "space_group": "P2_1/c", "property": "plasma frequency and Fermi velocity", "method": {"name": "r²SCAN", "program": "The DFT code and BoltzTraP2 26.3.1", "known_error": "In our tests on 28 metals, its plasma frequencies missed the measured ones by 13% in the median and were mostly too high, most of all in the magnets Fe and FeSn, at 1.7 and 2.6 times the measured."}, "notes": ["BoltzTraP2 interpolated the bands from 1650 irreducible k-points. The sums over the Fermi surface are at 300 K, without spin–orbit coupling. The plasma frequency is Drude's, unscreened. All electrons are taken to have one mean free path λ, which isn't calculated. Correlations that make electrons heavier are left out.", "These are the figures of the magnetic order that is given, and can change much with that order.", "The remaining notes are on the crystal's structure and ground state.", "Without a U, r²SCAN can turn an insulating oxide or halide with moments into a metal.", "r²SCAN can give a metal moments that are too large, or that the real one lacks, and can choose the wrong order."], "caution": "Some of these results are doubtful; see the notes after them.", "values": {"plasma_frequency_eV": 1.24, "rms_fermi_velocity_1e5_m_per_s": 1.65, "resistivity_times_mean_free_path_1e-16_ohm_m2": 96.9, "lowest_plasma_frequency_eV": 1.2, "highest_plasma_frequency_eV": 1.26, "resistivity_times_mean_free_path_along_best_axis_1e-16_ohm_m2": 81.4, "resistivity_times_mean_free_path_along_worst_axis_1e-16_ohm_m2": 151, "spin_polarisation_of_current_percent": 45}, "structure": {"cell": {"a": 5.593, "b": 5.463, "c": 10.046, "beta": 124.26}, "sites": [["Ag", "4e", 0.2573, 0.0392, 0.7474], ["Cu", "2a", 0, 0, 0], ["Ga", "2d", 0.5, 0, 0.5], ["F", "4e", 0.197, -0.0019, 0.2784], ["F", "4e", 0.2741, 0.6953, 0.0478], ["F", "4e", 0.343, 0.2126, 0.0313]], "relaxed_in": "r²SCAN", "starting_structure": "a calculated one from the Alexandria database"}, "ground_state": {"method": "r²SCAN", "program": "dft", "energy_above_hull_meV_per_atom": 111, "magnetic_order": "ferromagnetic"}, "notes_on_the_results": {"notes": ["The plasma frequency is 1.26 eV along b, 1.25 along a and 1.20 normal to the ab plane, with a root mean square of 1.24.", "The resistivity times λ is 81.4 × 10⁻¹⁶ Ω m² along b, 82.9 along a and 151 normal to the ab plane, with a harmonic mean of 96.9.", "The mean plasma frequency is 1.06 eV for the majority spin and 0.65 eV for the minority spin, which add in squares. In these sums the two spins have 0.02 and 0.26 states per eV and atom, with root-mean-square velocities of 5.98 and 0.89 × 10⁵ m/s. With one relaxation time, the current's spin polarisation is 45%, in favour of the majority spin.", "In this method it has few carriers, whose number rests on a slight overlap of the bands, so these figures are only rough."]}, "run_times": {"this_property": ["r²SCAN single point with band energies, 9 runs (20 atoms, 360 k-points, spin-polarised): from 44 s (bands at 88 k-points) to 89 s (bands at 550 k-points) on 16 vCPUs (AMD EPYC), summing to 10 min.", "BoltzTraP2, band interpolation and Boltzmann transport, 4 runs (20 atoms, 8 bands): from 8 s (88 irreducible k-points) to 16 s (1,650 irreducible k-points) on 4 vCPUs (Intel Xeon), summing to 41 s.", "Together these used 2.7 vCPU-hours."]}}